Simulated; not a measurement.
{"formula": "Sc12Ni6In", "space_group": "Im-3", "property": "magnetic ground state among collinear orders", "method": {"name": "r²SCAN", "program": "dft", "known_error": "On metals of V to Ni other than oxides and halides in our tests, it told rightly whether a magnet has a net moment or is an antiferromagnet in 82 of 96, made strong magnets' net moments 14% too large on average, and gave moments to 13 of 22 that have no magnetic order. Its competing phases and elements may have used any of our builds. Put on one zero, their energies agreed within 0.13 meV per atom in nine of ten, but about one magnetic run in fifty ended in another state."}, "notes": ["The moments are spins alone, and a site's is that within a sphere whose radius is about 0.4 of its atom's shortest bond."], "caution": "Some of these results are doubtful; see the notes after them.", "values": {"magnetic_order": "ferromagnetic", "kind_of_order_is_decided_in_this_method": false, "net_moment_μB_per_formula_unit": 2.25, "magnetisation_T": 0.071, "site_moments_μB": {"Sc": 0.06, "Ni": 0.07}, "spin_polarisation_at_fermi_level_percent": -21, "list_of_orders": [{"order": "parallel spins", "energy_meV_per_magnetic_atom": 0}, {"order": "no moments", "energy_meV_per_magnetic_atom": 3.0}]}, "structure": {"cell": {"a": 9.019}, "sites": [["Sc", "24g", 0, 0.1896, 0.298], ["Ni", "12e", 0.1286, 0, 0.5], ["In", "2a", 0, 0, 0]], "relaxed_in": "r²SCAN", "starting_structure": "a calculated one from the Alexandria database"}, "ground_state": {"method": "r²SCAN", "program": "dft", "energy_above_hull_meV_per_atom": 13}, "notes_on_the_results": {"notes": ["By their coarse meshes of k-points, the list's energies can be several meV off.", "The polarisation is averaged over about 0.1 eV, and is negative since it favours the minority spin.", "The magnetic order is undecided, since the lowest states are too close to rank with confidence. One of them has no moments, and the values are for another. DFT often gives a metal weak moments that the real one lacks, so this one's may not be real.", "No state is clearly lower than this one, of those found from eight collinear starts. The list's distances and energies, per Sc or Ni atom, are from rougher runs with fewer k-points, on the structure relaxed from parallel spins. With the full k-points, and relaxed only where that promised a gain, the best other state lies 2.9 meV per Sc or Ni atom higher. One rougher run, whose opposed spins are slight within the atomic spheres, ended 1.6 meV per Sc or Ni atom above parallel spins, and isn't counted among the other states."]}}